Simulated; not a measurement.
{"formula": "C2H5F6N2Sb", "space_group": "P2_1/c", "property": "relaxed structure and formation energy", "method": {"name": "r²SCAN+rVV10", "program": "dft", "known_error": "On molecular and organic crystals with hydrogen in our tests, none with a Hubbard U, it put 14 formation energies 0.1 eV per atom below their measured enthalpies, and made volumes 5% too small, on average. Its competing phases and elements may have used any of our builds. Put on one zero, their energies agreed within 0.13 meV per atom in nine of ten, but about one magnetic run in fifty ended in another state."}, "notes": ["The values with spin–orbit coupling rest on a further run, with no atom moved. All the others leave it out.", "The hull is built from a list of measured and predicted phases of these elements, in the same method. Most of those were relaxed by a learned potential and then loosely by DFT, which in a few left the potential's cell as it was.", "The formation energy leaves out zero-point energy, which matters with so much hydrogen, and in our tests those of compounds rich in N–H bonds lay 0.06 to 0.19 eV per atom below their measured enthalpies.", "The cohesive energy is relative to free atoms, and not to free molecules.", "An organic compound can lie far above the hull and still keep, since its bonds change only over high barriers.", "The groups are judged by their atoms' distances, and leave out bonds to metals.", "A label such as C1 counts that element's sites, in the structure's order.", "Our list of phases has no other structure of this formula, so none was compared.", "In a crystal of molecules, the gap in r²SCAN+rVV10 was typically 35 to 45% narrower than by G₀W₀ in our tests."], "structure": {"cell": {"a": 7.505, "b": 9.325, "c": 9.805, "beta": 99.55}, "sites": [["Sb", "4e", 0.2127, 0.178, 0.4383], ["C", "4e", 0.2621, 0.7179, 0.8046], ["C", "4e", 0.3127, 0.6452, 0.6861], ["N", "4e", 0.3071, 0.6268, 0.3024], ["N", "4e", 0.3555, 0.5882, 0.5927], ["H", "4e", 0.1179, 0.7057, 0.8052], ["H", "4e", 0.2107, 0.5706, 0.2376], ["H", "4e", 0.3171, 0.5864, 0.402], ["H", "4e", 0.3355, 0.6704, 0.8991], ["H", "4e", 0.4297, 0.6109, 0.2716], ["F", "4e", 0.0026, 0.2477, 0.4979], ["F", "4e", 0.0688, 0.0811, 0.2886], ["F", "4e", 0.2145, 0.157, 0.8267], ["F", "4e", 0.209, 0.0096, 0.546], ["F", "4e", 0.3621, 0.2323, 0.088], ["F", "4e", 0.4237, 0.1063, 0.3767]], "relaxed_in": "r²SCAN+rVV10", "before_relaxation": {"source": "a measured one from the Crystallography Open Database", "space_group": "P2_1/c", "cell": {"a": 7.729, "b": 9.348, "c": 10.175, "beta": 97.48}, "sites": [["Sb", "4e", 0.2227, 0.1767, 0.4428], ["C", "4e", 0.2529, 0.7206, 0.795], ["C", "4e", 0.2897, 0.651, 0.6733], ["N", "4e", 0.3035, 0.6257, 0.2946], ["N", "4e", 0.3201, 0.5971, 0.5784], ["H", "4e", 0.1269, 0.7125, 0.8026], ["H", "4e", 0.235, 0.579, 0.228], ["H", "4e", 0.309, 0.589, 0.37], ["H", "4e", 0.3186, 0.6722, 0.8724], ["H", "4e", 0.408, 0.612, 0.272], ["F", "4e", 0.0359, 0.2455, 0.5232], ["F", "4e", 0.0663, 0.0876, 0.3109], ["F", "4e", 0.219, 0.1579, 0.8393], ["F", "4e", 0.2283, 0.0081, 0.5424], ["F", "4e", 0.383, 0.241, 0.0742], ["F", "4e", 0.4088, 0.1045, 0.3605]]}}, "values": {"formation_energy_eV_per_atom": -1.275, "energy_above_hull_meV_per_atom": 142, "cohesive_energy_eV_per_atom": 4.08, "band_gap_eV": 5.91, "gap_is_direct": false, "least_direct_gap_eV": 5.93, "density_g_per_cm3": 2.87, "volume_Å3_per_atom": 10.57, "magnetic_order": "none", "formation_energy_with_spin_orbit_eV_per_atom": -1.272, "band_gap_with_spin_orbit_eV": 5.92, "least_direct_gap_with_spin_orbit_eV": 5.94, "covalent_groups_of_non_metals_per_formula_unit": {"C2H5N2": 1}, "dimensions_of_bonding": 0, "is_polar": false, "nearest_neighbours_Å": {"N–H": 1.02, "C–H": 1.09, "C–N": 1.15, "Sb–F": 1.89}, "neighbours": {"Sb": "6 F (4 at 1.89, 1 at 1.90 and 1 at 1.91 Å) [SbF₆ octahedron]", "C1": "2 H at 1.09 Å (108° apart), 1 C at 1.45 Å and 1 N at 1.49 Å (C–C–N 111°)", "C2": "1 N at 1.15 Å and 1 C at 1.45 Å (N–C–C 179°)", "N1": "3 H (1 at 1.02, 1 at 1.03 and 1 at 1.04 Å) and 1 C at 1.49 Å", "N2": "1 C at 1.15 Å", "H1 and H4": "1 C at 1.09 Å", "H2": "1 N at 1.02 Å, facing 1 F at 2.02 Å (N–H···F 131°)", "H3": "1 N at 1.04 Å, facing 1 N at 1.84 Å (N–H···N 158°)", "H5": "1 N at 1.03 Å, facing 1 F at 1.96 Å (N–H···F 149°)", "F1, F2, F3, F4, F5 and F6": "1 Sb at 1.89 to 1.91 Å"}, "lowest_mixture_of_other_formulas": [{"formula": "NH4SbF6", "space_group": "C2/c", "share_of_atoms": 0.635, "formation_energy_eV_per_atom": -1.826, "structure_is_by_analogy": true}, {"formula": "(NH4)2SbF5", "space_group": "P2_1/m", "share_of_atoms": 0.154, "formation_energy_eV_per_atom": -1.366, "structure_is_from": "the Materials Project"}, {"formula": "C", "share_of_atoms": 0.125}, {"formula": "N2", "space_group": "P4_2/mnm", "share_of_atoms": 0.048, "formation_energy_eV_per_atom": -0.047, "structure_is_from": "the Materials Project"}, {"formula": "NH4HF2", "space_group": "Pmna", "share_of_atoms": 0.038, "formation_energy_eV_per_atom": -1.183, "structure_is_from": "the Materials Project"}], "energy_above_that_mixture_meV_per_atom": 142}, "measured": ["Measured at 143 K: a = 7.729 Å, b = 9.348 Å, c = 10.175 Å and β = 97.48° (Cantin et al., Chemical Communications, 2020; COD 7127019). The relaxed volume is 7.2% smaller. In the measured cell, the relaxed fractional coordinates put the farthest atom 0.34 Å from its measured place.", "Measured: volume 11.39 Å³/atom (143 K, diffraction)."], "notes_on_the_results": {"notes": ["DFT reaches this structure both by itself and after a learned potential has taken the relaxation's first steps. No distortion of lower symmetry was looked for, except any that an order of spins or orbitals brings, so the crystal may be unstable against one.", "Its volume ends 7% smaller than in the measured structure from which it began. The calculation leaves out thermal and zero-point expansion.", "The strongest bonds, judged by their lengths, form separate C₂H₅N₂ and SbF₆ groups, and the shortest contact between those is N–H at 1.84 Å. That joins two of one kind of part, and not parts of different kinds. Between atoms other than H it is N–F at 2.72 Å.", "The formation energy is relative to rhombohedral Sb, graphite, N₂ molecules, H₂ molecules and F₂ molecules.", "The relaxed crystal is itself among the listed phases, and the Materials Project or the COD lists a sample in its space group.", "No moments survive from a start with parallel spins.", "The band gap is indirect, from the zone-boundary point k = (0.5, 0, 0) to Γ. The least direct gap lies at Γ. Here k is in the reciprocal axes of the conventional cell."]}, "run_times": {"relaxation_and_ground_state": ["The learned potential PET-MAD, first guess at the structure, which DFT may not use (64 atoms): 23 s on 4 vCPUs (Intel Xeon).", "r²SCAN+rVV10 single point, 3 runs (64 atoms, 12 k-points): from 16 s to 56 s (spin-polarised) on 4 vCPUs, summing to 1.9 min.", "r²SCAN+rVV10 relaxation (64 atoms, 12 k-points, 11 steps): 7 s on one H100 GPU.", "r²SCAN+rVV10 relaxation, 3 runs (64 atoms): from 11 s (12 k-points, 4 steps) to 27 s (60 k-points, 2 steps) on 16 vCPUs (AMD EPYC), summing to 56 s.", "r²SCAN+rVV10 single point with band energies, 2 runs (64 atoms, 18 k-points): 9 s (bands at 19 k-points) and 37 s (bands at 69 k-points) on 16 vCPUs (AMD EPYC).", "r²SCAN+rVV10+SOC single point with band energies (64 atoms, 12 k-points, bands at 14 k-points): 69 s on 16 vCPUs (Intel Xeon).", "Together these used 55 vCPU-minutes and 7 s of an H100."]}}